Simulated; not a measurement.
{"formula": "KNa4BiO5", "space_group": "C2/m", "property": "band gap", "method": {"name": "HSE06, without phonons or spin–orbit coupling, but for the values that name the coupling", "program": "dft", "known_error": "In our tests on 150 semiconductors to which it gave 1 to 4 eV, HSE06 missed the measured gap by 0.3 eV on average, and was up to about 1 eV too narrow in ionic ones."}, "notes": ["The change that spin–orbit coupling makes to the gap is from HSE06 made self-consistent with it.", "Coordinates of k are in the reciprocal axes of the conventional cell."], "values": {"band_gap_eV": 2.31, "gap_type": "indirect", "valence_top_at": "zone-boundary point k = (1, 0, −0.5)", "conduction_bottom_at": "Γ", "least_direct_gap_eV": 2.47, "least_direct_gap_at": "Γ", "band_gap_with_spin_orbit_eV": 2.35, "least_direct_gap_with_spin_orbit_eV": 2.49}, "structure": {"cell": {"a": 10.932, "b": 4.513, "c": 7.228, "beta": 106.86}, "sites": [["K", "2a", 0, 0, 0], ["Na", "4i", 0.3138, 0, 0.222], ["Na", "4i", 0.3179, 0, 0.628], ["Bi", "2c", 0, 0, 0.5], ["O", "2d", 0, 0.5, 0.5], ["O", "4i", 0.1405, 0, 0.3538], ["O", "4i", 0.1471, 0, 0.7675]], "relaxed_in": "r²SCAN", "starting_structure": "a calculated one, made by putting other elements into a structure from the Materials Project or the Crystallography Open Database and relaxing it with the learned potential PET-OMat"}, "ground_state": {"method": "r²SCAN", "program": "dft", "energy_above_hull_meV_per_atom": 36, "band_gap_eV": 1.31, "band_gap_with_spin_orbit_eV": 1.33, "magnetic_order": "none"}, "run_times": {"this_property": ["HSE06 single point with band energies, 2 runs (11 atoms): 15 s (30 k-points, bands at 1 k-point) and 27 s (108 k-points, bands at 4 k-points) on 16 vCPUs (Intel Xeon).", "HSE06+SOC single point with band energies (11 atoms, 30 k-points, bands at 1 k-point): 68 s on 16 vCPUs (Intel Xeon).", "Together these used 29 vCPU-minutes."]}}